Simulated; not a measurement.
{"material": "amorphous Ga₀.₇Ba₀.₃O₁.₃₅ on GaN", "family": "amorphous insulators on GaN and silicon carbide", "design": {"channel": "GaN", "host": "Ga", "guest": "Ba", "share": 0.3, "nitrogen": 0}, "what": "one periodic stack of amorphous Ga₀.₇Ba₀.₃O₁.₃₅ and GaN(0001), with two interfaces", "formula": "Ba15Ga156H18N120O78", "method": "Quenched from the melt with the learned potential PET-MAD, and partly relaxed in r²SCAN with the channel's inner planes held. The barriers use this stack's line-up, HSE06 edges for the channel, and dielectric-dependent PBE0 edges for the vibrating glass. The channel is two mirrored halves, whose backs are capped with hydrogen and face each other across a gap.", "check_against_measurements": {"summary": "Barriers for holes were compared with 18 photoemission values from three groups, mostly of simple oxides on GaN. A change of insulator within one group's values was 0.63 eV off, against 1.03 eV for predicting no change, but among the metal oxides alone it was hardly better than predicting no change. Barriers for electrons failed the same check (1.6 eV off, no better than no change), and oxynitrides, the interface's own dipole and the other properties are unchecked.", "properties": {"barrier for holes": {"bar": "missed, with an error in a change of 0.63 eV, where 0.5 was allowed and predicting no change gives 1.03", "least_change_taken_as_resolved": "0.65 eV"}}, "failed": {"barrier for electrons": "an error in a change of 1.63 eV, against a bar of 0.50 and 1.60 for predicting no change"}}, "known_limit": "Against 12 measured cases on GaN and SiC, ten of this method's conduction edges were within about 0.8 eV, as often high as low. MgO's was about 3 eV too low, and that of an oxide of Al and Ti 1.5 eV too high. So a change in the barrier for electrons between insulators was no better than predicting none.", "caveats": ["By our own rule, a cell is partly crystallised if its cations' strongest Bragg peak is over half a perfect crystal's. Glassy ones have 0.15 to 0.4 of it, and some lie between.", "The hybrid's gaps of these glasses can miss those of real films by about 2 eV either way. Silica's is 9.9 eV against a measured 8.9 (Afanas'ev and Stesmans, 2000), and MgO's barriers on GaN are 2.3 eV for holes and 0.1 for electrons, against a measured 1.2 and 2.8 (Supardan and colleagues, 2019)."], "against_photoemission": "This very pair wasn't compared. In the check's Ga₂O₃ on GaN, the insulator's conduction edge over the channel's valence edge is 0.38 eV below one group's measured value, and the barrier for holes is within 0.1 eV of one group's measured value. This design may miss by another amount.", "quench_ps": 13.8, "partly_crystallised": false, "strongest_bragg_peak_of_the_cations": 0.148, "barriers_ev": {"electrons": 0.316, "holes": 1.595}, "r2scan_gap_at_one_k_point_ev": 2.27, "largest_force_left_ev_angstrom": 0.105, "structure_from_learned_potential": {"lattice_angstrom": [[9.567, 5.524, 0.0], [-9.567, 5.524, 0.0], [0.0, 0.0, 50.157]], "sites_fractional": [["Ga", 0.9967, 0.4972, 0.5594], ["Ga", 0.1641, 0.8325, 0.5588], ["Ga", 0.0007, 0.9997, 0.5613], ["Ga", 0.1657, 0.3324, 0.5575], ["Ga", 0.3327, 0.6634, 0.5582], ["Ga", 0.3324, 0.1669, 0.5599], ["Ga", 0.4988, 0.4994, 0.5593], ["Ga", 0.6659, 0.8325, 0.5613], ["Ga", 0.4971, 0.9979, 0.5563], ["Ga", 0.6641, 0.3307, 0.559], ["Ga", 0.8301, 0.6648, 0.5603], ["Ga", 0.8315, 0.1646, 0.5584], ["N", 0.1642, 0.6647, 0.5473], ["N", 0.3302, 0.9989, 0.5458], ["N", 0.1648, 0.1641, 0.5462], ["N", 0.3322, 0.4992, 0.5454], ["N", 0.5003, 0.8317, 0.546], ["N", 0.4993, 0.3323, 0.5469], ["N", 0.6658, 0.6676, 0.5468], ["N", 0.833, 0.9979, 0.5478], ["N", 0.6653, 0.1652, 0.546], ["N", 0.8308, 0.4973, 0.5465], ["N", 0.9979, 0.8319, 0.5471], ["N", 0.9957, 0.3316, 0.5459], ["Ga", 0.1663, 0.6664, 0.5078], ["Ga", 0.3324, 0.0002, 0.5073], ["Ga", 0.1662, 0.1656, 0.5078], ["Ga", 0.3335, 0.4999, 0.5072], ["Ga", 0.5008, 0.8327, 0.5074], ["Ga", 0.4997, 0.3332, 0.5079], ["Ga", 0.6668, 0.6671, 0.5082], ["Ga", 0.8334, 0.999, 0.5083], ["Ga", 0.6671, 0.1672, 0.5072], ["Ga", 0.8331, 0.5, 0.5078], ["Ga", 0.9993, 0.8332, 0.5082], ["Ga", 0.9995, 0.3334, 0.5074], ["N", 0.0, 0.5, 0.4949], ["N", 0.1667, 0.8333, 0.4949], ["N", 0.0, 0.0, 0.4949], ["N", 0.1667, 0.3333, 0.4949], ["N", 0.3333, 0.6667, 0.4949], ["N", 0.3333, 0.1667, 0.4949], ["N", 0.5, 0.5, 0.4949], ["N", 0.6667, 0.8333, 0.4949], ["N", 0.5, 0.0, 0.4949], ["N", 0.6667, 0.3333, 0.4949], ["N", 0.8333, 0.6667, 0.4949], ["N", 0.8333, 0.1667, 0.4949], ["Ga", 0.0, 0.5, 0.4558], ["Ga", 0.1667, 0.8333, 0.4558], ["Ga", 0.0, 0.0, 0.4558], ["Ga", 0.1667, 0.3333, 0.4558], ["Ga", 0.3333, 0.6667, 0.4558], ["Ga", 0.3333, 0.1667, 0.4558], ["Ga", 0.5, 0.5, 0.4558], ["Ga", 0.6667, 0.8333, 0.4558], ["Ga", 0.5, 0.0, 0.4558], ["Ga", 0.6667, 0.3333, 0.4558], ["Ga", 0.8333, 0.6667, 0.4558], ["Ga", 0.8333, 0.1667, 0.4558], ["N", 0.1667, 0.6667, 0.4431], ["N", 0.3333, 1.0, 0.4431], ["N", 0.1667, 0.1667, 0.4431], ["N", 0.3333, 0.5, 0.4431], ["N", 0.5, 0.8333, 0.4431], ["N", 0.5, 0.3333, 0.4431], ["N", 0.6667, 0.6667, 0.4431], ["N", 0.8333, 1.0, 0.4431], ["N", 0.6667, 0.1667, 0.4431], ["N", 0.8333, 0.5, 0.4431], ["N", 0.0, 0.8333, 0.4431], ["N", 1.0, 0.3333, 0.4431], ["Ga", 0.1667, 0.6667, 0.4041], ["Ga", 0.3333, 1.0, 0.4041], ["Ga", 0.1667, 0.1667, 0.4041], ["Ga", 0.3333, 0.5, 0.4041], ["Ga", 0.5, 0.8333, 0.4041], ["Ga", 0.5, 0.3333, 0.4041], ["Ga", 0.6667, 0.6667, 0.4041], ["Ga", 0.8333, 1.0, 0.4041], ["Ga", 0.6667, 0.1667, 0.4041], ["Ga", 0.8333, 0.5, 0.4041], ["Ga", 0.0, 0.8333, 0.4041], ["Ga", 1.0, 0.3333, 0.4041], ["N", 0.0, 0.5, 0.3913], ["N", 0.1667, 0.8333, 0.3913], ["N", 0.0, 0.0, 0.3913], ["N", 0.1667, 0.3333, 0.3913], ["N", 0.3333, 0.6667, 0.3913], ["N", 0.3333, 0.1667, 0.3913], ["N", 0.5, 0.5, 0.3913], ["N", 0.6667, 0.8333, 0.3913], ["N", 0.5, 0.0, 0.3913], ["N", 0.6667, 0.3333, 0.3913], ["N", 0.8333, 0.6667, 0.3913], ["N", 0.8333, 0.1667, 0.3913], ["Ga", 0.0, 0.5, 0.3523], ["Ga", 0.1667, 0.8333, 0.3523], ["Ga", 0.0, 0.0, 0.3523], ["Ga", 0.1667, 0.3333, 0.3523], ["Ga", 0.3333, 0.6667, 0.3523], ["Ga", 0.3333, 0.1667, 0.3523], ["Ga", 0.5, 0.5, 0.3523], ["Ga", 0.6667, 0.8333, 0.3523], ["Ga", 0.5, 0.0, 0.3523], ["Ga", 0.6667, 0.3333, 0.3523], ["Ga", 0.8333, 0.6667, 0.3523], ["Ga", 0.8333, 0.1667, 0.3523], ["N", 0.1667, 0.6667, 0.3395], ["N", 0.3333, 1.0, 0.3395], ["N", 0.1667, 0.1667, 0.3395], ["N", 0.3333, 0.5, 0.3395], ["N", 0.5, 0.8333, 0.3395], ["N", 0.5, 0.3333, 0.3395], ["N", 0.6667, 0.6667, 0.3395], ["N", 0.8333, 1.0, 0.3395], ["N", 0.6667, 0.1667, 0.3395], ["N", 0.8333, 0.5, 0.3395], ["N", 0.0, 0.8333, 0.3395], ["N", 1.0, 0.3333, 0.3395], ["H", 0.3333, 1.0, 0.3192], ["H", 0.1667, 0.1667, 0.3192], ["H", 0.3333, 0.5, 0.3192], ["H", 0.5, 0.8333, 0.3192], ["H", 0.6667, 0.6667, 0.3192], ["H", 0.6667, 0.1667, 0.3192], ["H", 0.8333, 0.5, 0.3192], ["H", 0.0, 0.8333, 0.3192], ["H", 1.0, 0.3333, 0.3192], ["Ga", 0.0035, 0.5021, 0.9978], ["Ga", 0.1696, 0.8321, 0.0006], ["Ga", 0.004, 0.0041, 0.0018], ["Ga", 0.1709, 0.3354, 0.0002], ["Ga", 0.3353, 0.6661, 0.9999], ["Ga", 0.3355, 0.1671, 0.0009], ["Ga", 0.5005, 0.502, 1.0], ["Ga", 0.6705, 0.8356, 0.001], ["Ga", 0.5048, 0.0026, 0.0016], ["Ga", 0.6692, 0.3376, 0.9986], ["Ga", 0.8364, 0.6693, 0.0013], ["Ga", 0.8383, 0.1736, 0.0005], ["N", 0.1682, 0.6664, 0.013], ["N", 0.336, 1.0, 0.013], ["N", 0.1701, 0.1678, 0.0137], ["N", 0.3363, 0.5016, 0.0133], ["N", 0.503, 0.8342, 0.0127], ["N", 0.5012, 0.3345, 0.0124], ["N", 0.6686, 0.6689, 0.0133], ["N", 0.8365, 0.004, 0.0134], ["N", 0.6685, 0.1719, 0.013], ["N", 0.8373, 0.5024, 0.0123], ["N", 0.0042, 0.8357, 0.0128], ["N", 0.0051, 0.3383, 0.0125], ["Ga", 0.1664, 0.6658, 0.0515], ["Ga", 0.3335, 0.9999, 0.052], ["Ga", 0.1674, 0.1673, 0.0522], ["Ga", 0.3338, 0.5002, 0.0518], ["Ga", 0.5, 0.8329, 0.0518], ["Ga", 0.5007, 0.3337, 0.0514], ["Ga", 0.6666, 0.6667, 0.052], ["Ga", 0.8336, 0.0008, 0.052], ["Ga", 0.6671, 0.1681, 0.0517], ["Ga", 0.8343, 0.4998, 0.0513], ["Ga", 0.0007, 0.8334, 0.0519], ["Ga", 0.001, 0.3347, 0.0514], ["N", 0.0, 0.5, 0.0645], ["N", 0.1667, 0.8333, 0.0645], ["N", 0.0, 0.0, 0.0645], ["N", 0.1667, 0.3333, 0.0645], ["N", 0.3333, 0.6667, 0.0645], ["N", 0.3333, 0.1667, 0.0645], ["N", 0.5, 0.5, 0.0645], ["N", 0.6667, 0.8333, 0.0645], ["N", 0.5, 0.0, 0.0645], ["N", 0.6667, 0.3333, 0.0645], ["N", 0.8333, 0.6667, 0.0645], ["N", 0.8333, 0.1667, 0.0645], ["Ga", 0.0, 0.5, 0.1036], ["Ga", 0.1667, 0.8333, 0.1036], ["Ga", 0.0, 0.0, 0.1036], ["Ga", 0.1667, 0.3333, 0.1036], ["Ga", 0.3333, 0.6667, 0.1036], ["Ga", 0.3333, 0.1667, 0.1036], ["Ga", 0.5, 0.5, 0.1036], ["Ga", 0.6667, 0.8333, 0.1036], ["Ga", 0.5, 0.0, 0.1036], ["Ga", 0.6667, 0.3333, 0.1036], ["Ga", 0.8333, 0.6667, 0.1036], ["Ga", 0.8333, 0.1667, 0.1036], ["N", 0.1667, 0.6667, 0.1163], ["N", 0.3333, 1.0, 0.1163], ["N", 0.1667, 0.1667, 0.1163], ["N", 0.3333, 0.5, 0.1163], ["N", 0.5, 0.8333, 0.1163], ["N", 0.5, 0.3333, 0.1163], ["N", 0.6667, 0.6667, 0.1163], ["N", 0.8333, 1.0, 0.1163], ["N", 0.6667, 0.1667, 0.1163], ["N", 0.8333, 0.5, 0.1163], ["N", 0.0, 0.8333, 0.1163], ["N", 1.0, 0.3333, 0.1163], ["Ga", 0.1667, 0.6667, 0.1553], ["Ga", 0.3333, 1.0, 0.1553], ["Ga", 0.1667, 0.1667, 0.1553], ["Ga", 0.3333, 0.5, 0.1553], ["Ga", 0.5, 0.8333, 0.1553], ["Ga", 0.5, 0.3333, 0.1553], ["Ga", 0.6667, 0.6667, 0.1553], ["Ga", 0.8333, 1.0, 0.1553], ["Ga", 0.6667, 0.1667, 0.1553], ["Ga", 0.8333, 0.5, 0.1553], ["Ga", 0.0, 0.8333, 0.1553], ["Ga", 1.0, 0.3333, 0.1553], ["N", 0.0, 0.5, 0.1681], ["N", 0.1667, 0.8333, 0.1681], ["N", 0.0, 0.0, 0.1681], ["N", 0.1667, 0.3333, 0.1681], ["N", 0.3333, 0.6667, 0.1681], ["N", 0.3333, 0.1667, 0.1681], ["N", 0.5, 0.5, 0.1681], ["N", 0.6667, 0.8333, 0.1681], ["N", 0.5, 0.0, 0.1681], ["N", 0.6667, 0.3333, 0.1681], ["N", 0.8333, 0.6667, 0.1681], ["N", 0.8333, 0.1667, 0.1681], ["Ga", 0.0, 0.5, 0.2071], ["Ga", 0.1667, 0.8333, 0.2071], ["Ga", 0.0, 0.0, 0.2071], ["Ga", 0.1667, 0.3333, 0.2071], ["Ga", 0.3333, 0.6667, 0.2071], ["Ga", 0.3333, 0.1667, 0.2071], ["Ga", 0.5, 0.5, 0.2071], ["Ga", 0.6667, 0.8333, 0.2071], ["Ga", 0.5, 0.0, 0.2071], ["Ga", 0.6667, 0.3333, 0.2071], ["Ga", 0.8333, 0.6667, 0.2071], ["Ga", 0.8333, 0.1667, 0.2071], ["N", 0.1667, 0.6667, 0.2199], ["N", 0.3333, 1.0, 0.2199], ["N", 0.1667, 0.1667, 0.2199], ["N", 0.3333, 0.5, 0.2199], ["N", 0.5, 0.8333, 0.2199], ["N", 0.5, 0.3333, 0.2199], ["N", 0.6667, 0.6667, 0.2199], ["N", 0.8333, 1.0, 0.2199], ["N", 0.6667, 0.1667, 0.2199], ["N", 0.8333, 0.5, 0.2199], ["N", 0.0, 0.8333, 0.2199], ["N", 1.0, 0.3333, 0.2199], ["H", 0.3333, 1.0, 0.2402], ["H", 0.1667, 0.1667, 0.2402], ["H", 0.3333, 0.5, 0.2402], ["H", 0.5, 0.8333, 0.2402], ["H", 0.6667, 0.6667, 0.2402], ["H", 0.6667, 0.1667, 0.2402], ["H", 0.8333, 0.5, 0.2402], ["H", 0.0, 0.8333, 0.2402], ["H", 1.0, 0.3333, 0.2402], ["O", 0.626, 0.6321, 0.8275], ["Ga", 0.3464, 0.8425, 0.6081], ["Ga", 0.6516, 0.1499, 0.6103], ["O", 0.3504, 0.6866, 0.5953], ["Ga", 0.4747, 0.3987, 0.7055], ["Ba", 0.9412, 0.0863, 0.8891], ["O", 0.1488, 0.3387, 0.5929], ["O", 0.1872, 0.9105, 0.8694], ["O", 0.6369, 0.6591, 0.767], ["Ba", 0.3443, 0.4957, 0.9288], ["Ga", 0.5224, 0.6356, 0.7978], ["O", 0.7384, 0.9345, 0.857], ["O", 0.8562, 0.7407, 0.8619], ["O", 0.9775, 0.4776, 0.5971], ["O", 0.7198, 0.0527, 0.9163], ["O", 0.7216, 0.8766, 0.8037], ["O", 0.9814, 0.9108, 0.825], ["Ga", 0.5691, 0.6781, 0.673], ["O", 0.6951, 0.8654, 0.9635], ["Ga", 0.3464, 0.9946, 0.9498], ["Ba", 0.0928, 0.5006, 0.8583], ["O", 0.4144, 0.71, 0.7919], ["Ga", 0.1668, 0.1898, 0.7212], ["Ba", 0.898, 0.8077, 0.7143], ["O", 0.5095, 0.0049, 0.9636], ["O", 0.3386, 0.8237, 0.6435], ["O", 0.837, 0.4844, 0.6452], ["Ga", 0.0714, 0.9853, 0.7926], ["Ga", 0.8379, 0.6906, 0.8981], ["O", 0.8771, 0.2746, 0.8662], ["Ga", 0.864, 0.1223, 0.7338], ["O", 0.1106, 0.4011, 0.803], ["O", 0.1843, 0.9052, 0.7873], ["O", 0.4885, 0.3054, 0.8327], ["Ba", 0.9766, 0.6207, 0.7879], ["O", 0.9865, 0.0944, 0.7125], ["Ga", 0.6486, 0.4798, 0.8302], ["O", 0.5155, 0.5164, 0.9635], ["O", 0.8215, 0.1804, 0.9647], ["O", 0.8242, 0.6872, 0.9643], ["Ga", 0.3213, 0.2979, 0.7673], ["O", 0.8238, 0.1695, 0.5964], ["Ga", 0.7671, 0.5214, 0.6748], ["Ga", 0.8196, 0.4931, 0.61], ["Ba", 0.8592, 0.1403, 0.8179], ["O", 0.1516, 0.9231, 0.7001], ["O", 0.1867, 0.1796, 0.7958], ["Ba", 0.3788, 0.8817, 0.8133], ["O", 0.3242, 0.9743, 0.9145], ["O", 0.479, 0.5028, 0.5949], ["O", 0.2549, 0.6903, 0.6993], ["O", 0.7217, 0.9387, 0.7409], ["O", 0.235, 0.6829, 0.912], ["O", 0.2044, 0.3293, 0.8523], ["O", 0.1896, 0.3192, 0.9647], ["Ga", 0.6515, 0.4993, 0.761], ["Ga", 0.1737, 0.004, 0.6099], ["O", 0.1953, 0.8296, 0.9634], ["Ga", 0.2696, 0.8528, 0.7058], ["O", 0.2469, 0.1267, 0.7471], ["O", 0.4128, 0.0124, 0.6842], ["O", 0.9909, 0.6687, 0.9029], ["Ba", 0.3481, 0.1878, 0.8777], ["Ba", 0.3986, 0.6792, 0.7372], ["O", 0.8329, 0.2659, 0.7215], ["O", 0.8247, 0.6428, 0.5959], ["O", 0.2132, 0.3481, 0.7448], ["Ba", 0.108, 0.5645, 0.6587], ["Ga", 0.7644, 0.8625, 0.7695], ["O", 0.9289, 0.1871, 0.7674], ["Ga", 0.2701, 0.0596, 0.6766], ["Ga", 0.5038, 0.6645, 0.6095], ["O", 0.5931, 0.2067, 0.8842], ["Ga", 0.0769, 0.3651, 0.7667], ["O", 0.674, 0.3173, 0.5967], ["Ba", 0.5777, 0.1704, 0.7231], ["Ba", 0.2973, 0.3333, 0.6308], ["O", 0.8638, 0.8525, 0.9144], ["Ga", 0.1736, 0.8102, 0.9006], ["Ga", 0.681, 0.0191, 0.9509], ["O", 0.4974, 0.0032, 0.5935], ["O", 0.0078, 0.005, 0.9641], ["Ga", 0.7167, 0.2802, 0.8571], ["O", 0.926, 0.5608, 0.6959], ["O", 0.3036, 0.2332, 0.6945], ["O", 0.3546, 0.9112, 0.7391], ["O", 0.4583, 0.6049, 0.6438], ["O", 0.3226, 0.1607, 0.5961], ["O", 0.1906, 0.2064, 0.9145], ["O", 0.6447, 0.0827, 0.6432], ["Ga", 0.9965, 0.3257, 0.6093], ["O", 0.789, 0.4621, 0.8448], ["O", 0.0155, 0.5185, 0.961], ["Ga", 0.1686, 0.1602, 0.949], ["O", 0.6097, 0.3744, 0.6905], ["O", 0.739, 0.6766, 0.6738], ["O", 0.8105, 0.5366, 0.744], ["O", 0.1882, 0.0534, 0.6455], ["O", 0.3136, 0.1326, 0.9638], ["O", 0.9408, 0.8859, 0.7667], ["Ga", 0.5019, 0.9344, 0.6613], ["Ga", 0.0365, 0.8054, 0.8475], ["O", 0.325, 0.6531, 0.9637], ["O", 0.4736, 0.559, 0.7015], ["Ga", 0.2321, 0.3421, 0.8172], ["O", 0.684, 0.5389, 0.9133], ["O", 0.3926, 0.436, 0.7943], ["O", 0.0536, 0.5039, 0.7511], ["O", 0.6009, 0.8589, 0.6768], ["O", 0.0109, 0.992, 0.5979], ["O", 0.6353, 0.1572, 0.8262], ["Ga", 0.3035, 0.0086, 0.7607], ["Ba", 0.5402, 0.9564, 0.8843], ["Ga", 0.6709, 0.5232, 0.9495], ["Ga", 0.1791, 0.6632, 0.9483], ["Ga", 0.8485, 0.8529, 0.9497], ["Ga", 0.5553, 0.2389, 0.8058], ["O", 0.6554, 0.8275, 0.5983], ["O", 0.4725, 0.1238, 0.7779], ["Ga", 0.7748, 0.8204, 0.8367], ["Ga", 0.9116, 0.4605, 0.726], ["Ba", 0.8141, 0.3448, 0.9244], ["O", 0.6746, 0.4291, 0.7934], ["Ba", 0.8443, 0.9992, 0.6365], ["O", 0.0322, 0.3029, 0.6431], ["O", 0.1891, 0.8502, 0.5966], ["O", 0.1053, 0.7041, 0.8314], ["O", 0.6763, 0.3704, 0.9625], ["O", 0.4878, 0.372, 0.7437]]}, "structure_after_r2scan": {"lattice_angstrom": [[9.567, 5.524, 0.0], [-9.567, 5.524, 0.0], [0.0, 0.0, 50.157]], "sites_fractional": [["Ga", 0.9967, 0.498, 0.5595], ["Ga", 0.1647, 0.8332, 0.5589], ["Ga", 0.0009, 0.0002, 0.5612], ["Ga", 0.166, 0.3329, 0.5577], ["Ga", 0.3331, 0.6644, 0.5583], ["Ga", 0.3326, 0.1675, 0.5598], ["Ga", 0.4991, 0.5001, 0.5594], ["Ga", 0.6662, 0.8329, 0.5614], ["Ga", 0.4976, 0.9986, 0.5565], ["Ga", 0.6643, 0.3314, 0.559], ["Ga", 0.8305, 0.6655, 0.5604], ["Ga", 0.8321, 0.1654, 0.5586], ["N", 0.1645, 0.6652, 0.5474], ["N", 0.3308, 0.9995, 0.5459], ["N", 0.1651, 0.165, 0.5463], ["N", 0.3323, 0.5, 0.5456], ["N", 0.5006, 0.8324, 0.5461], ["N", 0.4997, 0.3331, 0.5469], ["N", 0.6663, 0.6683, 0.5469], ["N", 0.8332, 0.9987, 0.5479], ["N", 0.666, 0.166, 0.5462], ["N", 0.8311, 0.4979, 0.5466], ["N", 0.9985, 0.8324, 0.5472], ["N", 0.9962, 0.3326, 0.546], ["Ga", 0.1663, 0.6665, 0.5079], ["Ga", 0.3325, 0.0003, 0.5074], ["Ga", 0.1662, 0.1658, 0.5078], ["Ga", 0.3335, 0.5, 0.5073], ["Ga", 0.5009, 0.8328, 0.5075], ["Ga", 0.4997, 0.3334, 0.5079], ["Ga", 0.6669, 0.6672, 0.5082], ["Ga", 0.8334, 0.9991, 0.5084], ["Ga", 0.6671, 0.1672, 0.5073], ["Ga", 0.8331, 0.5001, 0.5079], ["Ga", 0.9994, 0.8333, 0.5082], ["Ga", 0.9995, 0.3335, 0.5075], ["N", 0.0, 0.5, 0.4949], ["N", 0.1667, 0.8333, 0.4949], ["N", 0.0, 0.0, 0.4949], ["N", 0.1667, 0.3333, 0.4949], ["N", 0.3333, 0.6667, 0.4949], ["N", 0.3333, 0.1667, 0.4949], ["N", 0.5, 0.5, 0.4949], ["N", 0.6667, 0.8333, 0.4949], ["N", 0.5, 0.0, 0.4949], ["N", 0.6667, 0.3333, 0.4949], ["N", 0.8333, 0.6667, 0.4949], ["N", 0.8333, 0.1667, 0.4949], ["Ga", 0.0, 0.5, 0.4558], ["Ga", 0.1667, 0.8333, 0.4558], ["Ga", 0.0, 0.0, 0.4558], ["Ga", 0.1667, 0.3333, 0.4558], ["Ga", 0.3333, 0.6667, 0.4558], ["Ga", 0.3333, 0.1667, 0.4558], ["Ga", 0.5, 0.5, 0.4558], ["Ga", 0.6667, 0.8333, 0.4558], ["Ga", 0.5, 0.0, 0.4558], ["Ga", 0.6667, 0.3333, 0.4558], ["Ga", 0.8333, 0.6667, 0.4558], ["Ga", 0.8333, 0.1667, 0.4558], ["N", 0.1667, 0.6667, 0.4431], ["N", 0.3333, 1.0, 0.4431], ["N", 0.1667, 0.1667, 0.4431], ["N", 0.3333, 0.5, 0.4431], ["N", 0.5, 0.8333, 0.4431], ["N", 0.5, 0.3333, 0.4431], ["N", 0.6667, 0.6667, 0.4431], ["N", 0.8333, 1.0, 0.4431], ["N", 0.6667, 0.1667, 0.4431], ["N", 0.8333, 0.5, 0.4431], ["N", 0.0, 0.8333, 0.4431], ["N", 1.0, 0.3333, 0.4431], ["Ga", 0.1667, 0.6667, 0.4041], ["Ga", 0.3333, 1.0, 0.4041], ["Ga", 0.1667, 0.1667, 0.4041], ["Ga", 0.3333, 0.5, 0.4041], ["Ga", 0.5, 0.8333, 0.4041], ["Ga", 0.5, 0.3333, 0.4041], ["Ga", 0.6667, 0.6667, 0.4041], ["Ga", 0.8333, 1.0, 0.4041], ["Ga", 0.6667, 0.1667, 0.4041], ["Ga", 0.8333, 0.5, 0.4041], ["Ga", 0.0, 0.8333, 0.4041], ["Ga", 1.0, 0.3333, 0.4041], ["N", 0.0, 0.5, 0.3913], ["N", 0.1667, 0.8333, 0.3913], ["N", 0.0, 0.0, 0.3913], ["N", 0.1667, 0.3333, 0.3913], ["N", 0.3333, 0.6667, 0.3913], ["N", 0.3333, 0.1667, 0.3913], ["N", 0.5, 0.5, 0.3913], ["N", 0.6667, 0.8333, 0.3913], ["N", 0.5, 0.0, 0.3913], ["N", 0.6667, 0.3333, 0.3913], ["N", 0.8333, 0.6667, 0.3913], ["N", 0.8333, 0.1667, 0.3913], ["Ga", 0.0, 0.5, 0.3523], ["Ga", 0.1667, 0.8333, 0.3523], ["Ga", 0.0, 0.0, 0.3523], ["Ga", 0.1667, 0.3333, 0.3523], ["Ga", 0.3333, 0.6667, 0.3523], ["Ga", 0.3333, 0.1667, 0.3523], ["Ga", 0.5, 0.5, 0.3523], ["Ga", 0.6667, 0.8333, 0.3523], ["Ga", 0.5, 0.0, 0.3523], ["Ga", 0.6667, 0.3333, 0.3523], ["Ga", 0.8333, 0.6667, 0.3523], ["Ga", 0.8333, 0.1667, 0.3523], ["N", 0.1667, 0.6667, 0.3395], ["N", 0.3333, 1.0, 0.3395], ["N", 0.1667, 0.1667, 0.3395], ["N", 0.3333, 0.5, 0.3395], ["N", 0.5, 0.8333, 0.3395], ["N", 0.5, 0.3333, 0.3395], ["N", 0.6667, 0.6667, 0.3395], ["N", 0.8333, 1.0, 0.3395], ["N", 0.6667, 0.1667, 0.3395], ["N", 0.8333, 0.5, 0.3395], ["N", 0.0, 0.8333, 0.3395], ["N", 1.0, 0.3333, 0.3395], ["H", 0.3333, 1.0, 0.3192], ["H", 0.1667, 0.1667, 0.3192], ["H", 0.3333, 0.5, 0.3192], ["H", 0.5, 0.8333, 0.3192], ["H", 0.6667, 0.6667, 0.3192], ["H", 0.6667, 0.1667, 0.3192], ["H", 0.8333, 0.5, 0.3192], ["H", 0.0, 0.8333, 0.3192], ["H", 1.0, 0.3333, 0.3192], ["Ga", 0.0024, 0.5016, 0.9978], ["Ga", 0.1686, 0.8312, 0.0007], ["Ga", 0.0027, 0.0035, 0.0017], ["Ga", 0.1697, 0.3351, 0.0001], ["Ga", 0.3349, 0.6657, 0.9998], ["Ga", 0.3345, 0.1666, 0.0007], ["Ga", 0.4998, 0.5011, 0.0001], ["Ga", 0.6696, 0.8347, 0.001], ["Ga", 0.5035, 0.0023, 0.0012], ["Ga", 0.6685, 0.3365, 0.9988], ["Ga", 0.8356, 0.6687, 0.0012], ["Ga", 0.8369, 0.1724, 0.0005], ["N", 0.1678, 0.6658, 0.0129], ["N", 0.3351, 0.9997, 0.0128], ["N", 0.1692, 0.1674, 0.0135], ["N", 0.3355, 0.5011, 0.0132], ["N", 0.5024, 0.8343, 0.0125], ["N", 0.5003, 0.3335, 0.0125], ["N", 0.6681, 0.6683, 0.0133], ["N", 0.8357, 0.0032, 0.0133], ["N", 0.6673, 0.1707, 0.013], ["N", 0.8368, 0.5021, 0.0122], ["N", 0.0035, 0.8353, 0.0127], ["N", 0.0039, 0.3376, 0.0124], ["Ga", 0.1663, 0.6657, 0.0515], ["Ga", 0.3336, 1.0, 0.0519], ["Ga", 0.1673, 0.1673, 0.0521], ["Ga", 0.3337, 0.5001, 0.0517], ["Ga", 0.5, 0.833, 0.0517], ["Ga", 0.5005, 0.3336, 0.0515], ["Ga", 0.6665, 0.6667, 0.052], ["Ga", 0.8335, 0.0007, 0.052], ["Ga", 0.6669, 0.1679, 0.0517], ["Ga", 0.8342, 0.4998, 0.0513], ["Ga", 0.0006, 0.8334, 0.0519], ["Ga", 0.0009, 0.3346, 0.0513], ["N", 0.0, 0.5, 0.0645], ["N", 0.1667, 0.8333, 0.0645], ["N", 0.0, 0.0, 0.0645], ["N", 0.1667, 0.3333, 0.0645], ["N", 0.3333, 0.6667, 0.0645], ["N", 0.3333, 0.1667, 0.0645], ["N", 0.5, 0.5, 0.0645], ["N", 0.6667, 0.8333, 0.0645], ["N", 0.5, 0.0, 0.0645], ["N", 0.6667, 0.3333, 0.0645], ["N", 0.8333, 0.6667, 0.0645], ["N", 0.8333, 0.1667, 0.0645], ["Ga", 0.0, 0.5, 0.1036], ["Ga", 0.1667, 0.8333, 0.1036], ["Ga", 0.0, 0.0, 0.1036], ["Ga", 0.1667, 0.3333, 0.1036], ["Ga", 0.3333, 0.6667, 0.1036], ["Ga", 0.3333, 0.1667, 0.1036], ["Ga", 0.5, 0.5, 0.1036], ["Ga", 0.6667, 0.8333, 0.1036], ["Ga", 0.5, 0.0, 0.1036], ["Ga", 0.6667, 0.3333, 0.1036], ["Ga", 0.8333, 0.6667, 0.1036], ["Ga", 0.8333, 0.1667, 0.1036], ["N", 0.1667, 0.6667, 0.1163], ["N", 0.3333, 1.0, 0.1163], ["N", 0.1667, 0.1667, 0.1163], ["N", 0.3333, 0.5, 0.1163], ["N", 0.5, 0.8333, 0.1163], ["N", 0.5, 0.3333, 0.1163], ["N", 0.6667, 0.6667, 0.1163], ["N", 0.8333, 1.0, 0.1163], ["N", 0.6667, 0.1667, 0.1163], ["N", 0.8333, 0.5, 0.1163], ["N", 0.0, 0.8333, 0.1163], ["N", 1.0, 0.3333, 0.1163], ["Ga", 0.1667, 0.6667, 0.1553], ["Ga", 0.3333, 1.0, 0.1553], ["Ga", 0.1667, 0.1667, 0.1553], ["Ga", 0.3333, 0.5, 0.1553], ["Ga", 0.5, 0.8333, 0.1553], ["Ga", 0.5, 0.3333, 0.1553], ["Ga", 0.6667, 0.6667, 0.1553], ["Ga", 0.8333, 1.0, 0.1553], ["Ga", 0.6667, 0.1667, 0.1553], ["Ga", 0.8333, 0.5, 0.1553], ["Ga", 0.0, 0.8333, 0.1553], ["Ga", 1.0, 0.3333, 0.1553], ["N", 0.0, 0.5, 0.1681], ["N", 0.1667, 0.8333, 0.1681], ["N", 0.0, 0.0, 0.1681], ["N", 0.1667, 0.3333, 0.1681], ["N", 0.3333, 0.6667, 0.1681], ["N", 0.3333, 0.1667, 0.1681], ["N", 0.5, 0.5, 0.1681], ["N", 0.6667, 0.8333, 0.1681], ["N", 0.5, 0.0, 0.1681], ["N", 0.6667, 0.3333, 0.1681], ["N", 0.8333, 0.6667, 0.1681], ["N", 0.8333, 0.1667, 0.1681], ["Ga", 0.0, 0.5, 0.2071], ["Ga", 0.1667, 0.8333, 0.2071], ["Ga", 0.0, 0.0, 0.2071], ["Ga", 0.1667, 0.3333, 0.2071], ["Ga", 0.3333, 0.6667, 0.2071], ["Ga", 0.3333, 0.1667, 0.2071], ["Ga", 0.5, 0.5, 0.2071], ["Ga", 0.6667, 0.8333, 0.2071], ["Ga", 0.5, 0.0, 0.2071], ["Ga", 0.6667, 0.3333, 0.2071], ["Ga", 0.8333, 0.6667, 0.2071], ["Ga", 0.8333, 0.1667, 0.2071], ["N", 0.1667, 0.6667, 0.2199], ["N", 0.3333, 1.0, 0.2199], ["N", 0.1667, 0.1667, 0.2199], ["N", 0.3333, 0.5, 0.2199], ["N", 0.5, 0.8333, 0.2199], ["N", 0.5, 0.3333, 0.2199], ["N", 0.6667, 0.6667, 0.2199], ["N", 0.8333, 1.0, 0.2199], ["N", 0.6667, 0.1667, 0.2199], ["N", 0.8333, 0.5, 0.2199], ["N", 0.0, 0.8333, 0.2199], ["N", 1.0, 0.3333, 0.2199], ["H", 0.3333, 1.0, 0.2402], ["H", 0.1667, 0.1667, 0.2402], ["H", 0.3333, 0.5, 0.2402], ["H", 0.5, 0.8333, 0.2402], ["H", 0.6667, 0.6667, 0.2402], ["H", 0.6667, 0.1667, 0.2402], ["H", 0.8333, 0.5, 0.2402], ["H", 0.0, 0.8333, 0.2402], ["H", 1.0, 0.3333, 0.2402], ["O", 0.6073, 0.6224, 0.829], ["Ga", 0.3474, 0.8443, 0.6086], ["Ga", 0.6522, 0.1521, 0.6105], ["O", 0.3508, 0.6884, 0.5955], ["Ga", 0.4592, 0.3942, 0.7058], ["Ba", 0.9367, 0.0831, 0.8875], ["O", 0.1478, 0.3371, 0.5933], ["O", 0.183, 0.8928, 0.8674], ["O", 0.6134, 0.639, 0.7689], ["Ba", 0.3431, 0.4925, 0.929], ["Ga", 0.4957, 0.6113, 0.7995], ["O", 0.7256, 0.9264, 0.8572], ["O", 0.8378, 0.7262, 0.8619], ["O", 0.9762, 0.4788, 0.5973], ["O", 0.7173, 0.0467, 0.9162], ["O", 0.7157, 0.8714, 0.8039], ["O", 0.967, 0.896, 0.8258], ["Ga", 0.562, 0.6771, 0.6739], ["O", 0.6927, 0.8618, 0.9634], ["Ga", 0.341, 0.9921, 0.9495], ["Ba", 0.0667, 0.4835, 0.8579], ["O", 0.394, 0.6939, 0.7958], ["Ga", 0.1509, 0.1755, 0.7212], ["Ba", 0.8923, 0.7982, 0.7146], ["O", 0.5058, 0.0037, 0.963], ["O", 0.34, 0.8286, 0.644], ["O", 0.8297, 0.4838, 0.6457], ["Ga", 0.0502, 0.9647, 0.7929], ["Ga", 0.8298, 0.6827, 0.8981], ["O", 0.8544, 0.2579, 0.8672], ["Ga", 0.8427, 0.0986, 0.7331], ["O", 0.0842, 0.3778, 0.8028], ["O", 0.1667, 0.8876, 0.7876], ["O", 0.4728, 0.3039, 0.8359], ["Ba", 0.961, 0.6095, 0.7863], ["O", 0.9709, 0.0776, 0.7121], ["Ga", 0.6374, 0.4752, 0.8328], ["O", 0.5125, 0.512, 0.9636], ["O", 0.8177, 0.1759, 0.9647], ["O", 0.822, 0.6846, 0.9641], ["Ga", 0.301, 0.2769, 0.7678], ["O", 0.8247, 0.1716, 0.5967], ["Ga", 0.7537, 0.512, 0.6753], ["Ga", 0.8182, 0.494, 0.6103], ["Ba", 0.8291, 0.1283, 0.8175], ["O", 0.1457, 0.9139, 0.6995], ["O", 0.1648, 0.1586, 0.7958], ["Ba", 0.3498, 0.864, 0.8164], ["O", 0.3094, 0.9668, 0.9143], ["O", 0.4796, 0.5045, 0.595], ["O", 0.2479, 0.6859, 0.7004], ["O", 0.7074, 0.9131, 0.7404], ["O", 0.2308, 0.6778, 0.9121], ["O", 0.1693, 0.3009, 0.8524], ["O", 0.1849, 0.318, 0.9645], ["Ga", 0.6291, 0.4801, 0.7627], ["Ga", 0.1733, 0.0044, 0.6099], ["O", 0.193, 0.8269, 0.9634], ["Ga", 0.2706, 0.8523, 0.7064], ["O", 0.2256, 0.1075, 0.7469], ["O", 0.411, 0.0121, 0.6853], ["O", 0.984, 0.6602, 0.9], ["Ba", 0.3322, 0.1733, 0.8785], ["Ba", 0.3676, 0.6522, 0.7393], ["O", 0.8129, 0.2433, 0.7209], ["O", 0.8255, 0.6445, 0.5961], ["O", 0.1928, 0.3292, 0.7453], ["Ba", 0.1015, 0.5657, 0.6596], ["Ga", 0.7451, 0.8401, 0.7699], ["O", 0.9047, 0.1647, 0.767], ["Ga", 0.2648, 0.055, 0.6768], ["Ga", 0.504, 0.6657, 0.6098], ["O", 0.5773, 0.1976, 0.8872], ["Ga", 0.0532, 0.3419, 0.7665], ["O", 0.673, 0.3188, 0.5969], ["Ba", 0.5633, 0.1731, 0.7253], ["Ba", 0.2995, 0.334, 0.6309], ["O", 0.8631, 0.8479, 0.914], ["Ga", 0.1675, 0.8003, 0.8999], ["Ga", 0.6774, 0.015, 0.9508], ["O", 0.4991, 0.0042, 0.5938], ["O", 0.0044, 0.0029, 0.9639], ["Ga", 0.695, 0.2673, 0.8593], ["O", 0.9093, 0.5476, 0.6973], ["O", 0.2912, 0.2258, 0.695], ["O", 0.3489, 0.9072, 0.7404], ["O", 0.4565, 0.605, 0.644], ["O", 0.3225, 0.1612, 0.596], ["O", 0.1833, 0.2053, 0.9145], ["O", 0.6451, 0.0881, 0.6436], ["Ga", 0.9976, 0.3285, 0.6097], ["O", 0.7728, 0.449, 0.8471], ["O", 0.0143, 0.5171, 0.9609], ["Ga", 0.1638, 0.1585, 0.949], ["O", 0.5918, 0.3673, 0.6903], ["O", 0.7284, 0.6687, 0.6753], ["O", 0.7784, 0.4932, 0.7452], ["O", 0.1877, 0.0523, 0.6455], ["O", 0.3099, 0.1313, 0.9634], ["O", 0.9193, 0.8547, 0.7676], ["Ga", 0.5039, 0.9397, 0.6617], ["Ga", 0.0183, 0.7868, 0.848], ["O", 0.3256, 0.6528, 0.9635], ["O", 0.4591, 0.5553, 0.7018], ["Ga", 0.2037, 0.3177, 0.8175], ["O", 0.6783, 0.5326, 0.9136], ["O", 0.3664, 0.415, 0.7951], ["O", 0.0365, 0.4842, 0.7505], ["O", 0.6029, 0.8611, 0.6759], ["O", 0.011, 0.9933, 0.5979], ["O", 0.6035, 0.141, 0.8289], ["Ga", 0.2877, 0.9964, 0.7618], ["Ba", 0.5348, 0.9505, 0.8848], ["Ga", 0.6681, 0.5188, 0.9498], ["Ga", 0.1788, 0.6613, 0.9485], ["Ga", 0.8463, 0.8503, 0.9493], ["Ga", 0.5312, 0.2312, 0.8087], ["O", 0.656, 0.8286, 0.5984], ["O", 0.4462, 0.1281, 0.7796], ["Ga", 0.7608, 0.8119, 0.8368], ["Ga", 0.8923, 0.4378, 0.7259], ["Ba", 0.8079, 0.3353, 0.9245], ["O", 0.6561, 0.4198, 0.7959], ["Ba", 0.8422, 0.0004, 0.6366], ["O", 0.0327, 0.31, 0.6437], ["O", 0.19, 0.8512, 0.5967], ["O", 0.0777, 0.6808, 0.8307], ["O", 0.6742, 0.3664, 0.9626], ["O", 0.4664, 0.3617, 0.7441]]}, "definitions": "The barrier for holes is the channel's valence edge less the insulator's, and that for electrons is the insulator's conduction edge less the channel's. By our own rule, the glass's valence edge passes over one filled level for every 20 anions, which in oxides usually puts it 0.2 to 0.7 eV under the highest, and with nitrogen can put it further. Its conduction edge passes over up to as many empty levels that are spread over fewer than ten atoms.", "run_times": ["r²SCAN and HSE06 on the channel's crystal (4 atoms): 11 s on 16 vCPUs (Intel Xeon).", "melt, quench and vibrations of the glass with PET-MAD, 6 runs (113 atoms): 2,467 to 2,678 s each on 4 vCPUs (AMD EPYC).", "r²SCAN relaxation of the glass in the DFT code, 6 runs (113 atoms): 236 to 598 s each on 16 vCPUs (AMD EPYC, Intel Xeon).", "levels of the glass in the DFT code, once with HSE06 and twice with dielectric-dependent PBE0, 6 runs (113 atoms): 511 to 1,018 s each on 16 vCPUs (AMD EPYC, Intel Xeon).", "melt and quench of the insulator on the channel with PET-MAD, 10 runs (297 atoms): 653 to 1,509 s each on 16 vCPUs (AMD EPYC).", "r²SCAN relaxation of the stack in the DFT code, 10 runs (387 atoms): 439 to 1,197 s each on 16 vCPUs (Intel Xeon)."]}